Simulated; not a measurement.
{"formula": "CsCe2AgS5", "space_group": "I4/mcm", "property": "effective masses", "method": {"name": "r²SCAN+rVV10 without spin–orbit coupling or phonons, as the bare bands' conductivity masses, averaged over each edge's carriers at 300 K", "program": "The DFT code and BoltzTraP2 26.3.1"}, "notes": ["A carrier's mass is the harmonic mean over directions.", "The distance to the next band is the least at one k-point, among the states within 0.1 eV of the edge.", "A density-of-states mass gives the effective density of states at 300 K, and can lie under the conductivity mass where a band isn't parabolic.", "Values are capped at 50 mₑ. A heavier mass is only rough, and the interpolation's noise can make it far too light.", "Coordinates of k are in the reciprocal axes of the conventional cell.", "The remaining notes are on the crystal's structure and ground state.", "r²SCAN leaves the 4f electron of trivalent Ce at the Fermi level, which can make an insulator a metal. A partly filled 4f shell has several states in r²SCAN, and a calculation can end in one that is up to 0.1 eV per atom above the lowest.", "r²SCAN+rVV10 puts Cu's and Ag's filled d levels too high, so such a compound's gap is typically 0.6 to 1.1 eV too narrow, and can close."], "caution": "Some of these results are doubtful; see the notes after them.", "values": {"electron_mass_mₑ": 18, "electron_masses_by_direction_mₑ": {"in the ab plane": 12, "along c": "over 50"}, "electron_density_of_states_mass_mₑ": 11, "effective_density_of_conduction_states_at_300_K_per_cm3": 8.9e+20, "conduction_bottom_at": "zone-boundary point k = (0, 0, 1)", "distance_to_the_next_conduction_band_eV": 0.0, "hole_mass_mₑ": 0.92, "hole_masses_by_direction_mₑ": {"in the ab plane": 0.94, "along c": 0.88}, "hole_density_of_states_mass_mₑ": 1.8, "effective_density_of_valence_states_at_300_K_per_cm3": 6.1e+19, "valence_top_at": "zone-boundary point k = (0.5, 0.5, 0)", "distance_to_the_next_valence_band_eV": 0.0}, "structure": {"cell": {"a": 7.765, "c": 14.637}, "sites": [["Cs", "4a", 0, 0, 0.25], ["Ag", "4b", 0, 0.5, 0.25], ["Ce", "8h", 0.1657, 0.6657, 0], ["S", "4c", 0, 0, 0], ["S", "16l", 0.1438, 0.6438, 0.3839]], "relaxed_in": "r²SCAN+rVV10", "starting_structure": "a calculated one from the Alexandria database"}, "ground_state": {"method": "r²SCAN+rVV10", "program": "dft", "energy_above_hull_meV_per_atom": 66, "magnetic_order": "none"}, "notes_on_the_results": {"notes": ["Electrons, whose edge lies at the zone-boundary point k = (0, 0, 1): 12.2 mₑ in the ab plane and 290 along c, with a harmonic mean of 18.0. Their density-of-states mass, with all bands and valleys, is 10.8 mₑ. At the edge's own wavevector, the next band lies 0.07 eV higher. Among the states within 0.1 eV of the edge, that vertical distance falls to zero.", "The gap of these bands, 0.41 eV, is well under HSE06's with spin–orbit coupling, 0.99, so their edges may be other states than the real ones, or have other shapes.", "The conduction band may be cerium's 4f, which r²SCAN misplaces.", "The remaining notes are on the crystal's structure and ground state.", "Its Ce comes out tetravalent, with no moment, which is doubtful in a compound without N, O, F or Cl: in our tests Ce was trivalent in all 30 such compounds that had a gap and a measured structure, though most of their formulas ask for that. So the real crystal, if it exists, may have moments on Ce, and then a narrower gap or none, whatever the method's usual error."], "on_the_method": {"known_error": "We have no test on bands as narrow as its electrons', whose masses depend strongly on the functional, and whose real carriers often hop as small polarons."}}, "run_times": {"this_property": ["r²SCAN+rVV10 single point with band energies, 6 runs (18 atoms, 75 k-points): from 14 s (bands at 20 k-points) to 75 s (bands at 231 k-points) on 16 vCPUs (Intel Xeon), summing to 4.1 min.", "BoltzTraP2, band interpolation and Boltzmann transport (18 atoms, 27 bands, 398 irreducible k-points): 18 s on 4 vCPUs (Intel Xeon).", "Together these used 67 vCPU-minutes."]}}